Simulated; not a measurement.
{"formula": "K3Na3VI8", "space_group": "R-3m", "property": "electric field gradients and quadrupole couplings", "method": {"name": "r²SCAN+U+rVV10 (U = 1 eV on V)", "program": "dft", "known_error": "In our tests on 74 crystals, none a known magnet or with a U, 83 quadrupole couplings lay typically 10% from the measured ones, but small ones can be far off, and in four salts with nearly degenerate d orbitals Fe's Mössbauer splittings were mostly 1.6 to 3 times too large."}, "notes": ["The gradients are for atoms at rest. Vzz is the tensor's principal value of largest size. A coupling is the size of eQVzz/h, for the isotope's tabulated quadrupole moment Q (Stone, IAEA, INDC(NDS)-0833, 2021). A site's number counts its element's sites in the structure's order.", "Spin–orbit coupling is left out, which can move the gradients at and beside I. In our tests it moved some heavy elements' by next to nothing, and Bi's in Bi₂Se₃ by over half.", "The gradients are those of the magnetic state, whose order, uneven filling of the orbitals or slight distortion can give a site a gradient or an asymmetry that the structure's symmetry forbids. Where it makes a site's atoms differ, the largest is given. An NQR line leaves out the hyperfine field of that order, which would split it.", "The remaining notes are on the crystal's structure and ground state.", "In our tests on five chlorides and bromides, the gap in r²SCAN with a U was up to 1.5 eV too narrow.", "r²SCAN+U+rVV10 can choose the wrong magnetic order, or give one to a crystal that really has none."], "caution": "The crystal's structure or ground state is in some doubt; see the notes after the results.", "structure": {"cell": {"a": 9.151, "c": 23.944}, "sites": [["K", "9d", 0.5, 0, 0.5], ["Na", "9e", 0.5, 0, 0], ["V", "3a", 0, 0, 0], ["I", "6c", 0, 0, 0.2585], ["I", "18h", 0.153, 0.847, 0.0688]], "relaxed_in": "r²SCAN+U+rVV10 (U = 1 eV on V)", "starting_structure": "a calculated one from the Alexandria database"}, "values": {"sites": {"K": {"Vzz_1e21_V_per_m2": -0.98, "asymmetry": 0.47, "isotope": "39K", "quadrupole_coupling_size_MHz": 1.43, "highest_NQR_line_MHz": 0.74}, "Na": {"Vzz_1e21_V_per_m2": 0.21, "asymmetry": 0.46, "isotope": "23Na", "quadrupole_coupling_size_MHz": 0.522, "highest_NQR_line_MHz": 0.27}, "V": {"Vzz_1e21_V_per_m2": 0.101, "asymmetry": 0.0, "isotope": "51V", "quadrupole_coupling_size_MHz": 0.127, "highest_NQR_line_MHz": 0.027}, "I1": {"Vzz_1e21_V_per_m2": 2.51, "asymmetry": 0.0, "Vzz_axis": "along c", "isotope": "127I", "quadrupole_coupling_size_MHz": 41.7, "highest_NQR_line_MHz": 12.5}, "I2": {"Vzz_1e21_V_per_m2": 14.4, "asymmetry": 0.16, "Vzz_axis": "towards a neighbouring V", "isotope": "127I", "quadrupole_coupling_size_MHz": 240, "highest_NQR_line_MHz": 71.6}}}, "ground_state": {"method": "r²SCAN+U+rVV10", "program": "dft", "energy_above_hull_meV_per_atom": 30, "magnetic_order": "ferromagnetic", "kind_of_order_is_decided_in_this_method": false}, "notes_on_the_results": {"notes": ["By Löwdin's projections, I1's p orbital along the axis of Vzz holds 1.91 electrons, and the two across it 1.91 each on average; I2's p orbital along the axis of Vzz holds 1.81 electrons, and the two across it 1.91 each on average. These counts move charge from anions to cations, so they compare only between sites with like neighbours, and to about 0.03 electron. In our tests an imbalance of under 0.2 electron followed the gradient poorly.", "The remaining notes are on the crystal's structure and ground state.", "The magnetic order is undecided, since the lowest states are too close to rank with confidence. The spins lie 9.2 Å or more apart and hardly couple, so they would be paramagnetic at all but the lowest temperatures.", "The gap depends on the order: in r²SCAN+U+rVV10 and on the same k-points, another state, with opposed spins and no net moment, has a gap that is 0.08 eV wider."]}, "run_times": {"this_property": ["r²SCAN+U+rVV10 single point with electric field gradients (15 atoms, 4×4×4 k-mesh, spin-polarised): 19 s on 16 vCPUs (AMD EPYC).", "r²SCAN+U+rVV10 single point (15 atoms, 4×4×4 k-mesh, spin-polarised): 41 s on 16 vCPUs (Intel Xeon).", "Together these used 16 vCPU-minutes."]}}